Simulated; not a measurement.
{"formula": "Mg6RhPt2", "space_group": "P-3m1", "property": "orbital make-up of the electronic states", "method": {"name": "r²SCAN, with Löwdin's projections of the states", "program": "our DFT code", "known_error": "In our tests on 61 crystals, our DFT code and VASP agreed within 0.05 eV on a centre and 1 point on a share nine times in ten, but another choice of orbitals often changes a share by 10 to 60% of itself, and typically moves a centre by 0.1 eV, or by 0.3 for an early metal's d and 0.7 for a metal's p."}, "notes": ["Our DFT code projects the states on free atoms' orbitals, made orthogonal by Löwdin's method, and our own script averages over energy, so counts and shares are approximate.", "A shell's centre is the mean energy of the middle 80% of its filled states, over all its element's atoms, and its marks are the means around their 10% and 90% points. Its count includes its share of the bonds, so a formally empty shell has one too.", "Energies are from the Fermi level, and states are counted down to −12 eV. A shell may have gaps between its marks, so its centre is a mean and needn't be a level. Weight in a distant band can pull a mark far out, and the centre too.", "Densities of states are of both spins, and are converged to about 5%, except beside narrow peaks and in dips. Those at the Fermi level are averaged over about 0.1 eV, so beside a steep edge they take in its tail.", "These states are calculated without spin–orbit coupling, which would split Pt 5d."], "caution": "Some of these results are doubtful; see the notes after them.", "values": {"filled_shells": {"Rh 4d": {"electrons_per_atom": 9.0, "centre_eV": -2.15, "lower_mark_eV": -3.9, "upper_mark_eV": -1.4}, "Pt 5d": {"electrons_per_atom": 9.4, "centre_eV": -3.55, "lower_mark_eV": -4.4, "upper_mark_eV": -2.3}}, "states_at_the_fermi_level_per_eV_per_atom": 0.42, "mean_states_per_eV_per_atom_in_ranges_from_the_fermi_level": {"−1.5 to 0 eV": 0.31, "−0.3 to 0 eV": 0.29, "0 to 0.3 eV": 0.39, "0 to 1.5 eV": 0.32}, "shares_at_the_fermi_level_percent": {"Rh 4d": 17, "Pt 5d": 14, "the rest": 69}, "states_at_the_fermi_level_per_eV_per_atom_of_its_element": {"Rh 4d": 0.63, "Pt 5d": 0.27}}, "structure": {"cell": {"a": 4.539, "c": 8.455}, "sites": [["Mg", "2c", 0, 0, 0.2974], ["Mg", "2d", "1/3", "2/3", 0.0868], ["Mg", "2d", "1/3", "2/3", 0.4333], ["Rh", "1a", 0, 0, 0], ["Pt", "2d", "1/3", "2/3", 0.7563]], "relaxed_in": "r²SCAN", "starting_structure": "a calculated one from the Alexandria database"}, "ground_state": {"method": "r²SCAN", "program": "our DFT code", "energy_above_hull_meV_per_atom": 53, "magnetic_order": "none"}, "notes_on_the_results": {"notes": ["Within 1.5 eV of the Fermi level the density of states, per eV and atom and averaged over about 0.1 eV, is highest (0.70) at the lower end of that range. Within 1.5 eV of the Fermi level it is lowest (0.20) at −0.35 eV.", "The rest of the states lies in shells that aren't named, such as most elements' outer s, or in no orbital, as between the atoms. At the Fermi level it is so large that the named shells are a poor description. Most metals' empty p shells aren't projected on, so their neighbours' counts and shares take in part of that weight."]}, "run_times": {"this_property": ["Our DFT code, r²SCAN single point with density of states (9 atoms, 405 k-points, 2,312-point k-mesh for the density of states): 15 s on 16 vCPUs (AMD EPYC)."]}}